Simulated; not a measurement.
{"formula": "Sc5As2Se", "space_group": "Pnma", "property": "Bader charges", "method": {"name": "r²SCAN, with Bader's analysis of the density", "program": "our DFT code", "known_error": "In our tests on over 100 crystals, our DFT code's and VASP's mean charges of an element differed by 0.01 e in the median, and by about 0.3 e at most, in perchlorates, where our DFT code's match a calculation with all the electrons."}, "notes": ["Sites are numbered by element in the order of the structure's list, and are given only where an element's atoms differ by 0.05 e or more.", "A Bader charge is not an oxidation state: in a salt it's usually smaller, and in an alloy it also counts how the atoms share the space.", "Our own script averages the atoms' charges, and gives any maximum of the density on a bond between two like atoms of a non-metal or metalloid to those atoms.", "Electrons between the atoms, as in an electride, count as an atom's unless the density has a maximum there."], "values": {"mean_charges_e": {"Sc": 1.26, "As": -2.06, "Se": -1.93}, "charges_of_unlike_sites_e": {"Sc1": 1.12, "Sc2": 1.43, "Sc3": 1.36, "Sc4": 1.19}, "mean_basin_volumes_Å3": {"Sc": 13.1, "As": 30.8, "Se": 28.5}, "electrons_outside_the_atoms_per_formula_unit": 0.25}, "structure": {"cell": {"a": 10.726, "b": 8.114, "c": 7.215}, "sites": [["Sc", "4c", 0.0025, 0.25, 0.0267], ["Sc", "4c", 0.2204, 0.25, 0.3414], ["Sc", "4c", 0.2936, 0.25, 0.85], ["Sc", "8d", 0.0704, 0.0542, 0.6914], ["As", "8d", 0.1729, 0.5078, 0.0664], ["Se", "4c", 0.4822, 0.25, 0.0852]], "relaxed_in": "r²SCAN", "starting_structure": "a calculated one from the Alexandria database"}, "ground_state": {"method": "r²SCAN", "program": "our DFT code", "energy_above_hull_meV_per_atom": 32, "magnetic_order": "none"}, "notes_on_the_results": {"notes": ["The density has maxima away from the nuclei, whose 0.25 electrons per formula unit belong to no atom."]}, "run_times": {"this_property": ["Our DFT code, r²SCAN single point with Bader charges (32 atoms, 144 k-points): 58 s on 16 vCPUs (AMD EPYC)."]}}